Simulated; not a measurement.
{"formula": "Y4CuAt5", "space_group": "C2/m", "property": "electric field gradients and quadrupole couplings", "method": {"name": "r²SCAN+rVV10", "program": "dft", "known_error": "In our tests on 74 crystals, 83 quadrupole couplings of various elements lay typically 10% from the measured ones, and within 25% four times in five, though small ones can be far off."}, "notes": ["The gradients are for atoms at rest. Vzz is the tensor's principal value of largest size. A coupling is the size of eQVzz/h, for the isotope's tabulated quadrupole moment Q (Stone, IAEA, INDC(NDS)-0833, 2021). A site's number counts its element's sites in the structure's order.", "Spin–orbit coupling is left out, which can move the gradients at and beside At. In our tests it moved some heavy elements' by next to nothing, and Bi's in Bi₂Se₃ by over half.", "We haven't compared a gradient at At1, At2 and At3 with measurement, so the known error doesn't cover it.", "The remaining notes are on the crystal's structure and ground state.", "Nearly all the compounds of At from which the hull is built are copies of like elements' compounds, so a missing competing phase is likelier than usual.", "Spin–orbit coupling, left out unless a result names it, is strong in At. In our r²SCAN tests it raised four astatides' formation energies by 0.2 eV per At atom, lowered KAtF₄'s by as much, and narrowed the astatides' gaps by up to 0.9 eV."], "values": {"sites": {"Y1": {"Vzz_1e21_V_per_m2": -3.67, "asymmetry": 0.61}, "Y2": {"Vzz_1e21_V_per_m2": 6.62, "asymmetry": 0.55}, "Cu": {"Vzz_1e21_V_per_m2": -4.43, "asymmetry": 0.03, "Vzz_axis": "at 85° to its shortest bond (to Y)", "isotope": "63Cu", "quadrupole_coupling_size_MHz": 23.6, "highest_NQR_line_MHz": 11.8}, "At1": {"Vzz_1e21_V_per_m2": -45.3, "asymmetry": 0.43}, "At2": {"Vzz_1e21_V_per_m2": 22.3, "asymmetry": 0.66}, "At3": {"Vzz_1e21_V_per_m2": 18.0, "asymmetry": 0.09}}}, "structure": {"cell": {"a": 19.377, "b": 4.156, "c": 8.947, "beta": 103.01}, "sites": [["Y", "4i", 0.141, 0, 0.0721], ["Y", "4i", 0.4994, 0, 0.7959], ["Cu", "2a", 0, 0, 0], ["At", "2c", 0, 0, 0.5], ["At", "4i", 0.3244, 0, 0.1797], ["At", "4i", 0.3299, 0, 0.6487]], "relaxed_in": "r²SCAN+rVV10", "starting_structure": "a guess, made by putting other elements into another crystal's structure, with its cell estimated from like compounds, by learned potentials and a fit to DFT's volumes"}, "ground_state": {"method": "r²SCAN+rVV10", "program": "dft", "energy_above_hull_meV_per_atom": 0, "magnetic_order": "none"}, "notes_on_the_results": {"notes": ["By Löwdin's projections, Cu's d orbitals hold 9.58 electrons, and dxy + dx²−y² − (dxz + dyz)/2 − dz² is −0.03, with z along the axis of Vzz. These counts move charge from anions to cations, so they compare only between sites with like neighbours, and to about 0.03 electron. A positive imbalance makes Vzz more positive, but uneven p orbitals, which aren't counted, often outweigh it.", "At Y1, Y2, At1, At2 and At3, a coarser mesh of k-points may change the gradient by up to a quarter, or by 0.04 × 10²¹ V/m² where it is small."]}, "run_times": {"this_property": ["r²SCAN+rVV10 single point with electric field gradients, 2 runs (10 atoms): 69 s (648 k-points) and 2.0 min (1,200 k-points) on 16 vCPUs (Intel Xeon).", "r²SCAN+rVV10 single point (10 atoms, 288 k-points): 3.4 min on 16 vCPUs (Intel Xeon).", "Together these used 1.8 vCPU-hours."]}}